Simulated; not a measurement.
{"formula": "Cs2Zn3PuF12", "space_group": "R-3m", "property": "relaxed structure and formation energy", "method": {"name": "r²SCAN", "program": "dft", "known_error": "On compounds of Pa to Cm in our tests, with or without rVV10, it missed over 50 measured formation enthalpies by 0.07 to 0.08 eV per atom and 147 volumes by 2.2% on average."}, "notes": ["A learned potential took the relaxation's first steps, and DFT finished it. No distortion of lower symmetry was looked for, except any that an order of spins or orbitals brings, so the crystal may be unstable against one.", "The values with spin–orbit coupling rest on a further run, with no atom moved and the spins started along c. All the others leave it out. With Pa to Cm we haven't tested the coupling's effect on the formation energy against measurement, and it can differ much between functionals and between programs.", "The hull is built from a list of measured and predicted phases of these elements, in the same method. Most of those were relaxed by a learned potential and then loosely by DFT, which in a few left the potential's cell as it was.", "In our tests the cohesive energies of Th to Cm missed by up to 1 eV per atom.", "The density takes Pu's mass number as 244.", "A label such as F1 counts that element's sites, in the structure's order.", "The formation energy is relative to bcc Cs, hcp Zn, distorted δ-Pu (not its usual form, antiferromagnetic in r²SCAN, unlike the real metal) and F₂ molecules.", "Our list of phases has no other structure of this formula, so none was compared.", "A partly filled 5f shell has several states in r²SCAN, and a calculation can end in one that is up to 0.1 eV per atom above the lowest, with another gap and another ranking of the magnetic orders.", "The moments on plutonium are the spins alone, without the orbital moment, which opposes the spin and is usually as large or larger. The real moments on plutonium, and their order, may be quite different, or they may vanish.", "Plutonium has no stable isotope, so this crystal is radioactive.", "r²SCAN can choose the wrong magnetic order, or give one to a crystal that really has none."], "caution": "Some of these results are doubtful; see the notes after them.", "structure": {"cell": {"a": 7.54, "c": 18.131}, "sites": [["Cs", "6c", 0, 0, 0.3951], ["Zn", "9d", 0.5, 0, 0.5], ["Pu", "3a", 0, 0, 0], ["F", "18h", 0.1271, 0.8729, 0.1634], ["F", "18h", 0.1527, 0.8473, 0.9503]], "relaxed_in": "r²SCAN", "before_relaxation": {"source": "a calculated one from the Alexandria database", "space_group": "R-3m", "cell": {"a": 7.558, "c": 20.05}, "sites": [["Cs", "6c", 0, 0, 0.4011], ["Zn", "9d", 0.5, 0, 0.5], ["Pu", "3a", 0, 0, 0], ["F", "18h", 0.1309, 0.8691, 0.1785], ["F", "18h", 0.1394, 0.8606, 0.9423]]}}, "values": {"formation_energy_eV_per_atom": -3.044, "energy_above_hull_meV_per_atom": 35, "cohesive_energy_eV_per_atom": 4.13, "band_gap_eV": 1.07, "gap_is_direct": true, "least_direct_gap_eV": 1.07, "density_g_per_cm3": 5.21, "volume_Å3_per_atom": 16.53, "magnetic_order": "ferromagnetic", "kind_of_order_is_decided_in_this_method": false, "net_moment_μB_per_formula_unit": 4.0, "formation_energy_with_spin_orbit_eV_per_atom": -3.051, "band_gap_with_spin_orbit_eV": 1.11, "dimensions_of_bonding": 3, "is_polar": false, "nearest_neighbours_Å": {"Zn–F": 1.97, "Pu–F": 2.19, "Cs–F": 3.11}, "neighbours": {"Cs": "9 F (3 at 3.11, 3 at 3.26 and 3 at 3.33 Å) [6 more F at 3.78 Å]", "Zn": "6 F (4 at 1.97 and 2 at 2.13 Å) [ZnF₆ octahedron, angles 85 to 95°]", "Pu": "6 F at 2.19 Å", "F1": "2 Zn at 1.97 Å (146° apart) and 2 Cs at 3.26 and 3.33 Å", "F2": "1 Zn at 2.13 Å, 1 Pu at 2.19 Å and 1 Cs at 3.11 Å"}, "shortest_distances_of_other_pairs_Å": {"Zn–Pu": 3.72, "Zn–Zn": 3.77, "Cs–Cs": 3.8}, "lowest_mixture_of_other_formulas": [{"formula": "CsZnF3", "space_group": "R-3m", "share_of_atoms": 0.463, "formation_energy_eV_per_atom": -2.793, "structure_is_from": "our own calculations"}, {"formula": "CsPu3F13", "space_group": "Pmc2_1", "share_of_atoms": 0.315, "formation_energy_eV_per_atom": -3.846, "structure_is_by_analogy": true}, {"formula": "ZnF2", "space_group": "P4_2/mnm", "share_of_atoms": 0.222, "formation_energy_eV_per_atom": -2.591, "structure_is_from": "the Materials Project"}], "energy_above_that_mixture_meV_per_atom": 35}, "notes_on_the_results": {"notes": ["A run with spin–orbit coupling can settle in several states, so it was started both afresh and from the saved density of a run without the coupling. The start from the density gives the values with the coupling, since it ended 331 meV per Pu atom below the fresh start, which had a gap of 1.08 eV. These starts can't rule out a still lower state. Each run that read the density was on the DFT code, and its time includes a repeat of the run that saved it.", "Through its 6 F, Zn shares corners with 4 Zn (Zn–F–Zn 146°) and 2 Pu. Through its 6 F, Pu shares corners with 6 Zn. That count leaves out Cs.", "The magnetic order is undecided, since the lowest states are too close to rank with confidence. The spins lie 7.4 Å or more apart and hardly couple, so they would be paramagnetic at all but the lowest temperatures.", "The band gap is direct, at Γ. Both edges of the gap belong to the majority spin. The conduction bands are as low at the zone-boundary point k = (0, 0.5, 1), to within 0.01 eV. r²SCAN puts the filled 5f levels of plutonium too high and the empty ones too low, so the real gap may be much wider than r²SCAN's, as it was by 1.5 to 2 eV in our tests of three dioxides. Here k is in the reciprocal axes of the conventional cell."]}, "run_times": {"relaxation_and_ground_state": ["The learned potential PET-OMat, first guess at the structure, which DFT may not use (18 atoms): 11 s on 4 vCPUs (AMD EPYC).", "r²SCAN single point, 5 runs (spin-polarised): from 38 s (18 atoms, 3×3×3 k-mesh, light settings) to 81 s (18 atoms, 4×4×4 k-mesh, light settings) on 4 vCPUs (Intel Xeon), summing to 4.9 min.", "r²SCAN single point, 8 runs (spin-polarised): from 15 s (36 atoms, 16 k-points, light settings) to 2.2 min (36 atoms, 32 k-points, light settings) on 16 vCPUs, summing to 6.7 min.", "r²SCAN relaxation, 2 runs (18 atoms, 3×3×3 k-mesh, spin-polarised): 29 s (2 steps) and 1.8 min (11 steps) on 16 vCPUs (Intel Xeon).", "r²SCAN single point with band energies, 2 runs (18 atoms, 128 k-points, spin-polarised): 31 s (bands at 16 k-points) and 34 s (bands at 32 k-points) on 16 vCPUs (Intel Xeon).", "r²SCAN single point with band energies (18 atoms, 3×3×3 k-mesh, bands at 11 k-points, spin-polarised): 70 s on 4 vCPUs (Intel Xeon).", "r²SCAN+SOC single point with band energies (18 atoms, 3×3×3 k-mesh, bands at 11 k-points): 86 s on 16 vCPUs (Intel Xeon).", "r²SCAN+SOC single point with band energies (18 atoms, 3×3×3 k-mesh, bands at 11 k-points): 4.5 min on 4 vCPUs (Intel Xeon).", "Together these used 3.8 vCPU-hours."]}}